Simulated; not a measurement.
{"formula": "Ca5SeS4", "space_group": "C2/m", "property": "point defect", "of": {"defect": "Cl on S's site", "site": ["S", "4i", 0.4006, 0, 0.0993]}, "method": {"name": "HSE06 supercell at one k-point, with the atoms held where r²SCAN left them after a search in PBEsol, and corrected for its size", "program": "VASP 6.6.1, with our DFT code for the band gap and the permittivities, and pydefect 0.10.1 for the correction"}, "notes": ["Charges from +1 to −1 were calculated, in a supercell of 50 atoms whose images lie 10.0 Å apart. There, at one mean-value k-point, away from Γ, VASP relaxed eleven defect structures with PBEsol, and then, with r²SCAN, the best at each charge that the defect held. A relaxation stops, often at its first step in the second functional, once it is predicted to gain under 4 meV more in the first or 8 meV in the second, and that gain is counted. One that runs out of steps may have up to 50 meV left. The size correction (after Kumagai and Oba) uses a static permittivity of 10.9 to 11.0 by axis. Of two sites it is on the one that is lowest at a charge of +1, by 0.01 eV in PBEsol. Its other charges were started only there, and on another site its levels may differ.", "Only the nearest neighbours are listed, so longer bonds may be left out.", "The remaining notes are on the crystal's structure and ground state.", "The gap in r²SCAN is typically 20 to 30% too narrow, by our tests."], "caution": "Some of these results are doubtful; see the notes after them.", "values": {"host_band_gap_eV": 3.23, "stable_charges": [1, 0], "transition_levels": [{"charges": "+1/0", "above_valence_band_eV": 3.18, "below_conduction_band_eV": 0.05, "kind": "shallow donor"}]}, "structure": {"cell": {"a": 13.471, "b": 4.06, "c": 9.952, "beta": 119.5}, "sites": [["Ca", "2a", 0, 0, 0], ["Ca", "4i", 0.2022, 0, 0.805], ["Ca", "4i", 0.3968, 0, 0.6038], ["Se", "2c", 0, 0, 0.5], ["S", "4i", 0.2004, 0, 0.298], ["S", "4i", 0.4006, 0, 0.0993]], "relaxed_in": "r²SCAN", "starting_structure": "a calculated one from the Alexandria database"}, "ground_state": {"method": "r²SCAN", "program": "our DFT code", "energy_above_hull_meV_per_atom": 6, "magnetic_order": "none"}, "notes_on_the_results": {"notes": ["VASP then ran HSE06 on two of the defect's structures and on the perfect cell, with the atoms held. Those are the states that were stable in r²SCAN or might become so, and the hybrid hasn't tested any other charge. The valence-band top is the perfect cell's highest level, moved by r²SCAN's step from its k-point to the true top, and the gap of 3.2 eV is HSE06's by our DFT code.", "As the Fermi level rises through the gap, the defect's charge goes from +1 to 0. (+1/0) is shallow: no deeper state of its electron was found, and a hydrogen-like model with a calculated band mass of 0.42 free-electron masses binds it by roughly 0.048 eV. No negative state was found to be stable in the gap.", "Counting from the valence-band top, the study from r²SCAN's energies, in the same gap, has (+1/0) shallow, about 0.048 eV from the conduction-band bottom by a hydrogen-like model.", "At a charge of +1, it has 6 Ca at 2.93 to 3.01 Å, where S had 6 Ca at 2.83 to 2.87 Å.", "In HSE06 some of the charge is in a band at a charge of 0, so that state is left out.", "At a charge of −1 the extra electrons spread widely from each of the search's usual starting structures that settled in PBEsol, whose conduction band lies too low. So four distorted starting structures were relaxed again at a k-point where that band lies 0.67 eV higher. None gave a settled structure with those electrons localised in the gap. A DX centre isn't ruled out.", "These further numbers aren't settled. A state at a charge of 0 isn't counted, since some of the charge is in a band. If it is counted, then by HSE06's own states, at +1 and 0, (+1/0) lies 0.03 eV inside the conduction band. The energy of so spread an electron depends on the cell. At its one k-point, the perfect crystal's lowest empty level lies 0.31 eV above the conduction-band bottom, and the electron gains up to 0.11 eV by exchange with itself.", "A shallow level's depth isn't the hybrid's own, since the model takes its mass and permittivity from the study in r²SCAN. HSE06 often makes so wide a gap too narrow, by a few tenths of an eV or, in the widest, by over 2 eV, so levels may lie further from one edge or both than is given, and one just inside the true gap may be missed."], "on_the_method": {"known_error": "Twenty donors' levels were 0.13 eV from measured ones on average, but the eight deeper than 0.1 eV were 0.3 off and the worst 1.2."}}, "run_times": {"this_property": ["Our DFT code, r²SCAN single point (10 atoms, 48 k-points): 5 s on 4 vCPUs (AMD EPYC).", "Our DFT code, HSE06 single point with band energies (10 atoms, 54 k-points, bands at 2 k-points): 95 s on 16 vCPUs (AMD EPYC).", "Our DFT code, r²SCAN single point with band energies (10 atoms, 108 k-points, bands at 4 k-points): 15 s on 4 vCPUs (AMD EPYC).", "Our DFT code, r²SCAN DFPT Γ-point phonons, permittivity and Born charges with their ground state (10 atoms, 48 k-points, further k-points of its own for the field's response): 38 s on 16 vCPUs (AMD EPYC).", "pydefect, finite-size charge corrections, 11 runs: 2 to 4 s each on 4 vCPUs, summing to 28 s.", "Its runs, timed or not, include those on the perfect crystal, and the semilocal search for the defect's structures."]}}